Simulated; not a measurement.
{"formula": "ZnSiN2", "space_group": "Pna2_1", "property": "the band gap in LAK, TASK, mTASK or HLE17, semilocal stand-ins for a hybrid", "method": {"name": "a meta-GGA made for gaps, starting from the crystal as relaxed in r²SCAN", "program": "VASP 6.6.1", "settings": {"functional": "LAK"}, "run_in": "LAK", "in_general": "Each meta-GGA is self-consistent on the ground state's structure and magnetic order, without spin–orbit coupling. Against measured gaps, our mean signed errors for s–p semiconductors and for insulators over 4.5 eV were: TASK +0.1 and −0.5 eV, mTASK +0.4 and +0.5, LAK −0.2 and −2.4, HLE17 −0.3 and −1.7, and r²SCAN −0.6 and −2.5. All were low for oxides with empty d shells, and TASK averaged −0.7 in oxides and fluorides. VASP gives the levels, and our own scripts find the band edges. Any check in GPAW calls Libxc through a wrapper of our own for LAK and HLE17, and makes some of its PAW files afresh."}, "values": {"band_gap_in_LAK_in_eV": 4.28, "excess_of_the_least_direct_gap_over_the_band_gap_in_LAK_in_eV": 0.29}, "structure": {"cell": {"a": 5.235, "b": 6.254, "c": 5.022}, "sites": [["Zn", "4a", 0.0836, 0.1245, 0], ["Si", "4a", 0.0727, 0.6251, 0.001], ["N", "4a", 0.0555, 0.5988, 0.3469], ["N", "4a", 0.1077, 0.1519, 0.4055]], "relaxed_in": "r²SCAN", "starting_structure": "a calculated one from the Materials Project"}, "notes_on_the_results": {"notes": ["Band gap in LAK, by VASP, on the structure that r²SCAN gave: 4.28 eV, indirect, from the zone-boundary point k = (0, 0.5, 0.5) to Γ. The least direct gap is 4.57 eV, at Γ. Here k is in the reciprocal axes of the conventional cell.", "Band gap in r²SCAN itself, by our DFT code in the ground state: 3.87 eV, indirect, from the zone-boundary point k = (0, 0.5, 0.5) to Γ."]}, "run_times": {"this_calculation": ["VASP, LAK ground state and band-edge search (16 atoms, 72 k-points): 4.7 min on 16 vCPUs (AMD EPYC)."]}}